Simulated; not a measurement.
{"formula": "K2SrP4O12", "space_group": "I-4", "property": "elastic stiffness", "method": {"name": "r²SCAN, from the stresses under strains of about 1% with the atoms relaxed, at 0 K", "program": "dft", "known_error": "In our tests of r²SCAN on semiconductors and insulators without moments, the bulk modulus was typically 6% from the measured one (167 crystals), and the shear modulus 4%, mostly too high (57)."}, "notes": ["The constants are the independent ones, in Voigt's notation, with x along a and y in the plane of a and b.", "The first three moduli are a polycrystal's, as Hill's means of Reuss's and Voigt's bounds, and they give the sound speeds and the Debye temperature. The hydrostatic bulk modulus is a single crystal's, in the limit of zero pressure. The minimum conductivity is Cahill's estimate of what vibrations alone would carry in the same solid fully disordered, at high temperature, and isn't the crystal's.", "An elastically stable crystal can still have unstable vibrations.", "The remaining notes are on the crystal's structure and ground state.", "The gap in r²SCAN is typically 20 to 30% too narrow, by our tests."], "structure": {"cell": {"a": 7.441, "c": 10.166}, "sites": [["K", "4e", 0, 0, 0.1738], ["Sr", "2c", 0, 0.5, 0.25], ["P", "8g", 0.1585, 0.2193, 0.5338], ["O", "8g", 0.0535, 0.8045, 0.565], ["O", "8g", 0.1135, 0.6926, 0.0416], ["O", "8g", 0.1888, 0.752, 0.337]], "relaxed_in": "r²SCAN", "starting_structure": "a measured one from the Crystallography Open Database"}, "values": {"bulk_modulus_GPa": 28.7, "shear_modulus_GPa": 23.5, "young_modulus_GPa": 55.4, "poisson_ratio": 0.18, "elastically_stable": true, "elastic_constants_GPa": {"C11": 66.7, "C12": 5.0, "C13": 12.5, "C33": 64.9, "C44": 21.4, "C66": 20.2, "C16": -2.3}, "density_g_per_cm3": 2.84, "hydrostatic_bulk_modulus_GPa": 28.7, "bulk_modulus_bounds_GPa": [28.7, 28.7], "shear_modulus_bounds_GPa": [23.2, 23.8], "universal_anisotropy_index": 0.13, "bulk_over_shear_modulus": 1.22, "young_moduli_along_x_y_z_GPa": [63.9, 63.9, 60.5], "linear_compressibilities_along_x_y_z_per_TPa": [12.1, 12.1, 10.8], "longitudinal_sound_speed_km_per_s": 4.6, "transverse_sound_speed_km_per_s": 2.88, "mean_sound_speed_km_per_s": 3.17, "debye_temperature_K": 384, "minimum_lattice_thermal_conductivity_W_per_m_K": 0.95}, "measured": ["Measured: density 2.838 g/cm³ (tetragonal, X-ray diffraction)."], "ground_state": {"method": "r²SCAN", "program": "dft", "energy_above_hull_meV_per_atom": 0, "magnetic_order": "none"}, "run_times": {"this_property": ["r²SCAN relaxation in a fixed cell for the elastic constants, 5 runs (19 atoms, 4×4×4 k-mesh): from 14 s (4 steps) to 38 s (7 steps) on 16 vCPUs (AMD EPYC), summing to 2.1 min."]}}